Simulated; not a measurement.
{"formula": "Zr4Al3", "space_group": "P6/mmm", "property": "optical response and colour of a metal", "method": {"name": "r²SCAN", "program": "dft", "known_error": "In our tests on 21 metals, its reflectance near 633 nm missed the measured one by 4 percentage points in the median, but by 19 to 28 in copper, TiN and AuAl₂, and in an earlier test by 38 in VN."}, "notes": ["The spectrum is that of independent particles, without local fields or spin–orbit coupling. The free electrons' damping isn't calculated, but taken as 0.1 eV. The transitions between bands are smeared by 0.1 eV, and their lifetimes, which would smooth peaks and dips, are left out.", "A reflectance is a flat surface's at normal incidence, and the colour is that of its mirror reflection in daylight. They and ε are means over polarisations. The film is free-standing and has that mean ε, and the sunlight is AM1.5G. The sphere is far smaller than the wavelength, and a value for a range is a mean over photon energy.", "The lowest plasmon is taken as the first energy at which ε₁ rises through zero with an ε₂ under 2, or under 5 if that zero is sharp. The strongest peak of energy loss can lie far higher. Over 8 eV ε₁ often grazes zero, so the plasmon can be many eV wide, and another zero could have counted. Its energy hasn't been tested against measurement."], "structure": {"cell": {"a": 5.441, "c": 5.392}, "sites": [["Zr", "2c", "1/3", "2/3", 0], ["Zr", "2e", 0, 0, 0.2391], ["Al", "3g", 0.5, 0, 0.5]], "relaxed_in": "r²SCAN", "starting_structure": "a calculated one from the Materials Project"}, "values": {"unscreened_plasma_energy_of_free_electrons_eV": 3.92, "least_unscreened_plasma_energy_over_polarisations_eV": 3.3, "polarisation_of_plasmon_and_onset": "along c", "lowest_plasmon_eV": 16.34, "interband_onset_eV": null, "reflectance_percent": {"450 nm": 56, "550 nm": 61, "633 nm": 61, "650 nm": 61}, "permittivity_at_633_nm": {"ε1": -4.3, "ε2": 26}, "interband_ε2": {"0.5 eV": 42, "0.75 eV": 61, "1 eV": 45, "1.25 eV": 35, "1.5 eV": 32, "2 eV": 26, "3 eV": 12, "5 eV": 12}, "plasmonic_quality_−ε1/ε2_at_633_nm": 0.16, "colour_CIELAB": {"L*": 82, "a*": 0, "b*": 4, "C*": 4}, "sunlight_absorbed_by_an_opaque_piece_percent": 39, "daylight_through_a_10_nm_film_percent": 20, "width_of_hyperbolic_range_eV": 0.0, "absorption_of_a_small_sphere_in_water_um2_per_um3": {"400 to 700 nm": 16, "700 to 1350 nm": 4.1}, "mean_interband_ε2_from_800_to_2500_nm": 44}, "ground_state": {"method": "r²SCAN", "program": "dft", "energy_above_hull_meV_per_atom": 0, "magnetic_order": "none"}, "notes_on_the_results": {"notes": ["The free electrons' plasma energy is 3.92 eV (3.3 across c and 4.9 along c). The plasmon is given for light polarised along c, where the crystal conducts best. That polarisation's ε₁ first rises through zero at 1.32 eV, but with an ε₂ of 28 that is too damped to count as a plasmon. The lowest zero that is sharp, or has little loss, is the plasmon at 16.34 eV.", "Up to 8 eV, the mean ε₂ of the transitions between bands has local peaks of 61 at 0.8 eV and 13 at 5.2 eV. For light polarised along c, the ε₂ of the transitions between bands is already over 1 at 0.3 eV, the lowest energy that is looked at, so no onset is given. A clear window, in which it stays under 1 just above the plasmon, is looked for only where the plasmon lies under 5 eV.", "Between 0.5 and 5 eV, a small sphere of it in water absorbs with its most prominent peak at 4.64 eV, where its cross-section for each volume is 47 μm² per μm³ and ε is −1.2 + 9.5i for the polarisation that absorbs most. The sphere's plasmon needs ε₁ near −3.5 and a small ε₂.", "From 3.88 eV to 4.71 eV, ε₁ is negative for one polarisation and positive for another, and that is the widest of several such stretches. But to count as hyperbolic it has to be larger in size than ε₂ in both, and no such range is 0.05 eV wide. Within that stretch it comes nearest at 4.63 eV, where ε is 1.1 + 8.1i across c and −1.3 + 9.6i along c."]}, "run_times": {"this_property": ["r²SCAN single point with independent-particle optics (7 atoms, 8×8×8 k-mesh, 61 empty bands): 13 min on 4 vCPUs (AMD EPYC)."]}}